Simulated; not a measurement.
{"formula": "Mg3RhCu", "space_group": "Cmcm", "property": "orbital make-up of the electronic states", "method": {"name": "r²SCAN, with Löwdin's projections of the states", "program": "our DFT code", "known_error": "In our tests on 61 crystals, our DFT code and VASP agreed within 0.05 eV on a centre and 1 point on a share nine times in ten, but another choice of orbitals often changes a share by 10 to 60% of itself, and typically moves a centre by 0.1 eV, or by 0.3 for an early metal's d and 0.7 for a metal's p."}, "notes": ["Our DFT code projects the states on free atoms' orbitals, made orthogonal by Löwdin's method, and our own script averages over energy, so counts and shares are approximate.", "A shell's centre is the mean energy of the middle 80% of its filled states, over all its element's atoms, and its marks are the means around their 10% and 90% points. Its count includes its share of the bonds, so a formally empty shell has one too.", "Energies are from the Fermi level, and states are counted down to −12 eV. A shell may have gaps between its marks, so its centre is a mean and needn't be a level. Weight in a distant band can pull a mark far out, and the centre too.", "Densities of states are of both spins, and are converged to about 5%, except beside narrow peaks and in dips. Those at the Fermi level are averaged over about 0.1 eV, so beside a steep edge they take in its tail."], "caution": "Some of these results are doubtful; see the notes after them.", "structure": {"cell": {"a": 4.453, "b": 16.349, "c": 4.455}, "sites": [["Mg", "4c", 0, 0.0652, 0.25], ["Mg", "4c", 0, 0.2494, 0.25], ["Mg", "4c", 0, 0.4319, 0.25], ["Rh", "4c", 0, 0.8441, 0.25], ["Cu", "4c", 0, 0.6595, 0.25]], "relaxed_in": "r²SCAN", "starting_structure": "a calculated one from the Alexandria database"}, "values": {"filled_shells": {"Rh 4d": {"electrons_per_atom": 9.0, "centre_eV": -2.18, "lower_mark_eV": -3.6, "upper_mark_eV": -1.2}, "Cu 3d": {"electrons_per_atom": 9.9, "centre_eV": -3.2, "lower_mark_eV": -3.8, "upper_mark_eV": -2.3}}, "states_at_the_fermi_level_per_eV_per_atom": 0.37, "mean_states_per_eV_per_atom_in_ranges_from_the_fermi_level": {"−1.5 to 0 eV": 0.42, "−0.3 to 0 eV": 0.38, "0 to 0.3 eV": 0.37, "0 to 1.5 eV": 0.32}, "shares_at_the_fermi_level_percent": {"Rh 4d": 27, "Cu 3d": 4, "the rest": 68}, "states_at_the_fermi_level_per_eV_per_atom_of_its_element": {"Rh 4d": 0.5, "Cu 3d": 0.082}}, "ground_state": {"method": "r²SCAN", "program": "our DFT code", "energy_above_hull_meV_per_atom": 46, "magnetic_order": "none"}, "notes_on_the_results": {"notes": ["Within 1.5 eV of the Fermi level the density of states, per eV and atom and averaged over about 0.1 eV, is highest (0.82) at the lower end of that range. Within 1.5 eV of the Fermi level it is lowest (0.25) at the upper end of that range.", "The rest of the states lies in shells that aren't named, such as most elements' outer s, or in no orbital, as between the atoms. At the Fermi level it is so large that the named shells are a poor description. Most metals' empty p shells aren't projected on, so their neighbours' counts and shares take in part of that weight."]}, "run_times": {"this_property": ["Our DFT code, r²SCAN single point with density of states (10 atoms, 8×8×8 k-mesh, 15×15×15 k-mesh for the density of states): 28 s on 16 vCPUs (AMD EPYC)."]}}